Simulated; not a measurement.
{"material": "amorphous SiO₂/largely crystalline HfO₂ with an oxide layer of 75% Tc and 25% Ge", "family": "dipole layers between amorphous silica and largely crystalline hafnia", "design": {"dopant": "Ge", "codopant": "Tc", "share": 75}, "added_cations_1e14_per_cm2": {"Ge": 1.81, "Tc": 5.44}, "method": "Learned potentials made this structure. NEP89 quenched the two films, and PET-MAD relaxed them, and then, with every mass set to 25 u, melted the middle of the stack at 5000 K, held it at 3200 K for 4.5 ps, cooled it to 1400 K in 9 ps and then to 100 K, and relaxed it. r²SCAN at 500 eV (PAW, Γ point, dipole correction) then relaxed it for up to 12 steps, towards 0.12 eV/Å. Atoms tagged 0 stayed where the potentials put them, and those tagged 2 moved as one body. The undoped stacks' and crystalline oxides' values were calculated beforehand in the DFT code, with the same PAW files. A threshold shift is the vacuum step of a blank, which is the same stack with a layer of HfO₂, less this stack's. In trials with Tc alone, no chain of bonds joined the silica to the hafnia in 8 of 11 cells. The shift of such a cell is that of two separate faces with the oxide between them, and not of a bonded gate stack.", "check_against_measurements": "This method missed its check: for six elements, differences between mean shifts were 0.32 V off, where 0.25 was allowed and predicting no change gives 0.44. That supports a large change's direction, and not its size. The other quantities are unchecked. No measured shift was compared for Ge. No measured shift was compared for Tc.", "limits": "There is no silicon channel, gate metal or fixed charge, and the layer was put at the interface by hand. The potentials have no explicit long-range electrostatics. PET-MAD's energies favour large dipoles more than r²SCAN's do, so it probably exaggerates differences between layers. The slab's free faces can set its gap. The melt's height is fixed by an assumed volume for each oxide, which the added thickness mostly repeats.", "note": "This is one small glass. Its step scatters from glass to glass by 0.6 to 1.2 V, depending on the layer, so only the mean of many is a prediction. A state's shares are as the DFT code divides it among the atoms, and another division would give other shares.", "zero_of_the_shifts": "The blank only adds HfO₂ to HfO₂, which should shift nothing, yet its vacuum step lies 0.26 ± 0.05 V from that of the stack with no layer, for an unknown cause. So the zero of these shifts is unsure by about that much, and those from the blank were mostly more negative than the measured ones.", "r2SCAN": {"vacuum_step_hafnia_less_silica_eV": -1.806, "slab_gap_eV": 1.54, "highest_filled_state_shares": {"O": 0.95, "Si": 0.0, "Hf": 0.05, "Tc": 0.0, "Ge": 0.0}, "lowest_empty_state_shares": {"O": 0.48, "Si": 0.0, "Hf": 0.03, "Tc": 0.49, "Ge": 0.0}, "threshold_shift_V": 0.162, "largest_force_left_eV_per_angstrom": 0.605, "dopants": {"Ge": {"effective_coordination_number": 4.44, "oxygen_bond_angstrom": 1.812, "share_of_its_oxygens_on_Si": 0.0, "share_of_its_oxygens_on_Hf": 0.75}, "Tc": {"effective_coordination_number": 3.89, "oxygen_bond_angstrom": 1.722, "share_of_its_oxygens_on_Si": 0.0, "share_of_its_oxygens_on_Hf": 0.44}}, "Si_O_Si_bridges": 48, "oxygens_on_one_Si": 0, "O_O_bonds": 0}, "structure_from_the_learned_potentials": {"cell_angstrom": [10.5, 10.5, 31.0], "elements": "O Si Si O O Si Si O O Si O O Si O O O O O Si O O O O O O O O O Si O O Si O O O Si Si O O O Si O O O Si O O Si O O Si Si Si O Si O O O O Si O O Si Si Si O Si Si O O O O O O Hf O Hf Hf O O O O Hf Hf O Hf O O O O O O Hf Hf O O Hf Hf O O Hf O O Hf Hf O O O O Hf Hf O O Hf O O Hf O O O O O Hf O O Hf O Hf O Hf O O O O Hf O O O Hf O O O O Hf O O O O O Tc Ge O O O O O O O Tc Tc O O O O O O O O O Ge O Tc O Tc O O Tc", "tags": "011101000001011010001111010101010000000011110111101000111001010111011001112211222121221112221211221122122221111211211122121212111222221211221121111111111111111111111111111111111", "positions_angstrom": [[0.079, 10.281, 7.393], [7.51, 2.787, 11.283], [6.994, 5.555, 10.469], [1.233, 3.581, 9.529], [1.404, 2.57, 7.19], [6.475, 3.218, 8.771], [5.028, 10.358, 6.758], [2.867, 2.865, 5.079], [10.083, 4.404, 7.413], [9.795, 4.608, 5.802], [2.537, 8.238, 8.162], [7.608, 2.506, 9.681], [1.362, 2.436, 5.568], [8.957, 8.542, 11.43], [4.511, 0.4, 10.706], [9.0, 10.304, 5.234], [7.808, 6.852, 9.936], [5.268, 10.115, 8.337], [1.043, 3.939, 7.989], [8.203, 4.44, 5.45], [8.649, 9.141, 8.856], [5.7, 6.171, 11.228], [0.737, 2.263, 11.649], [0.646, 8.908, 9.899], [4.459, 1.349, 6.454], [0.126, 10.327, 12.035], [0.972, 0.906, 5.178], [4.445, 8.228, 10.016], [0.024, 10.211, 5.756], [1.481, 4.787, 11.814], [4.045, 9.175, 6.225], [4.67, 2.034, 10.753], [6.815, 3.069, 7.234], [0.403, 8.743, 5.235], [2.076, 5.134, 7.594], [9.358, 0.05, 8.446], [3.682, 5.298, 7.816], [0.218, 3.483, 5.041], [10.279, 6.094, 5.352], [7.656, 1.917, 5.115], [4.334, 6.698, 10.546], [0.766, 7.538, 12.158], [7.712, 4.429, 11.427], [3.274, 2.783, 11.172], [0.621, 7.326, 5.975], [3.935, 5.607, 9.39], [5.961, 2.414, 11.714], [5.191, 9.658, 9.888], [6.663, 9.335, 10.485], [2.228, 7.192, 5.764], [0.047, 8.818, 11.436], [4.264, 2.882, 5.925], [7.805, 0.562, 5.979], [8.265, 0.832, 7.524], [10.072, 1.202, 11.338], [5.072, 2.547, 9.258], [6.523, 4.799, 9.114], [6.435, 10.212, 5.975], [4.238, 3.925, 7.183], [1.627, 6.356, 11.414], [4.31, 6.599, 7.063], [1.247, 6.473, 9.824], [3.308, 7.849, 6.773], [1.737, 3.363, 11.052], [1.135, 7.77, 8.842], [9.835, 0.89, 9.745], [7.058, 3.302, 5.663], [7.98, 8.453, 10.159], [3.182, 6.713, 11.664], [5.545, 3.432, 5.046], [0.199, 7.421, 7.559], [8.678, 1.862, 11.933], [9.708, 7.581, 22.242], [9.887, 0.186, 22.201], [4.311, 3.793, 24.433], [0.429, 3.796, 25.908], [5.653, 8.834, 21.791], [8.631, 3.496, 20.713], [5.726, 5.548, 23.95], [3.197, 5.543, 24.145], [2.871, 0.292, 25.956], [6.87, 7.014, 21.805], [6.975, 2.042, 25.534], [5.383, 5.514, 21.779], [8.448, 5.543, 24.146], [6.976, 9.042, 25.534], [4.309, 3.57, 16.09], [7.66, 1.634, 21.581], [5.371, 6.677, 14.759], [8.12, 7.292, 25.957], [5.68, 3.796, 25.905], [5.724, 2.046, 23.948], [3.288, 0.429, 20.586], [1.726, 9.041, 25.535], [5.256, 1.561, 19.902], [6.793, 4.005, 21.382], [1.726, 5.542, 25.536], [4.312, 7.293, 24.435], [7.39, 7.583, 18.819], [4.763, 0.272, 22.165], [1.725, 2.042, 25.534], [0.43, 0.296, 25.907], [2.552, 2.19, 20.791], [9.563, 3.793, 24.434], [9.562, 7.295, 24.434], [0.429, 7.298, 25.91], [0.475, 2.047, 23.95], [9.74, 3.6, 22.308], [9.846, 9.032, 20.024], [0.756, 8.956, 18.4], [3.663, 7.051, 19.208], [3.198, 9.042, 24.146], [5.482, 5.95, 19.717], [0.927, 2.035, 21.915], [8.121, 0.292, 25.956], [1.994, 0.205, 22.252], [8.44, 7.497, 20.744], [8.124, 2.133, 19.196], [2.87, 7.29, 25.958], [3.197, 2.045, 24.144], [4.484, 7.278, 22.378], [8.447, 9.044, 24.145], [8.73, 0.432, 20.365], [2.872, 3.792, 25.959], [9.617, 8.38, 17.377], [9.561, 0.294, 24.432], [4.525, 3.754, 22.348], [5.769, 2.204, 21.802], [5.209, 0.211, 17.25], [4.311, 0.294, 24.433], [5.679, 0.297, 25.906], [0.477, 5.548, 23.951], [8.448, 2.044, 24.144], [5.679, 7.296, 25.909], [0.686, 9.145, 21.828], [0.476, 9.046, 23.95], [6.976, 5.832, 16.91], [10.18, 1.955, 20.367], [6.976, 5.542, 25.535], [5.726, 9.046, 23.951], [1.854, 3.993, 22.495], [1.794, 7.3, 22.35], [8.121, 3.792, 25.958], [6.473, 1.71, 18.258], [6.784, 2.317, 16.313], [8.937, 3.979, 16.253], [2.545, 5.625, 15.424], [1.772, 7.325, 18.872], [4.374, 8.816, 20.172], [1.702, 5.602, 21.858], [7.978, 8.805, 17.67], [0.458, 5.511, 20.739], [8.351, 5.438, 19.792], [0.546, 9.664, 14.878], [1.648, 3.455, 16.899], [7.463, 9.36, 21.054], [4.676, 7.525, 17.409], [6.805, 4.443, 14.642], [7.27, 4.04, 16.193], [5.383, 7.919, 15.86], [0.452, 0.318, 17.456], [4.445, 9.144, 15.181], [2.619, 9.236, 17.222], [3.217, 5.686, 20.847], [2.987, 1.076, 15.648], [7.687, 10.353, 18.464], [0.168, 1.87, 15.02], [8.627, 0.192, 15.775], [7.028, 8.589, 16.155], [6.909, 5.648, 18.689], [6.529, 3.869, 18.168], [3.464, 0.253, 17.018], [3.006, 1.129, 18.418], [2.954, 4.48, 16.599], [1.722, 9.746, 20.026], [3.421, 5.303, 18.097], [10.316, 0.403, 15.756]]}, "structure_after_r2SCAN": {"cell_angstrom": [10.5, 10.5, 31.0], "elements": "O Si Si O O Si Si O O Si O O Si O O O O O Si O O O O O O O O O Si O O Si O O O Si Si O O O Si O O O Si O O Si O O Si Si Si O Si O O O O Si O O Si Si Si O Si Si O O O O O O Hf O Hf Hf O O O O Hf Hf O Hf O O O O O O Hf Hf O O Hf Hf O O Hf O O Hf Hf O O O O Hf Hf O O Hf O O Hf O O O O O Hf O O Hf O Hf O Hf O O O O Hf O O O Hf O O O O Hf O O O O O Tc Ge O O O O O O O Tc Tc O O O O O O O O O Ge O Tc O Tc O O Tc", "tags": "011101000001011010001111010101010000000011110111101000111001010111011001112211222121221112221211221122122221111211211122121212111222221211221121111111111111111111111111111111111", "positions_angstrom": [[0.079, 10.281, 7.393], [7.509, 2.778, 11.276], [6.998, 5.55, 10.466], [1.224, 3.575, 9.529], [1.404, 2.57, 7.19], [6.474, 3.214, 8.766], [5.028, 10.358, 6.758], [2.867, 2.865, 5.079], [10.083, 4.404, 7.413], [9.795, 4.608, 5.802], [2.537, 8.238, 8.162], [7.611, 2.506, 9.677], [1.362, 2.436, 5.568], [8.958, 8.536, 11.43], [4.507, 0.386, 10.701], [9.0, 10.304, 5.234], [7.811, 6.846, 9.94], [5.268, 10.115, 8.337], [1.043, 3.939, 7.989], [8.203, 4.44, 5.45], [8.656, 9.138, 8.86], [5.703, 6.163, 11.231], [0.733, 2.257, 11.652], [0.643, 8.892, 9.897], [4.459, 1.349, 6.454], [0.131, 10.311, 12.03], [0.972, 0.906, 5.178], [4.448, 8.217, 10.011], [0.024, 10.211, 5.756], [1.492, 4.773, 11.806], [4.045, 9.175, 6.225], [4.667, 2.017, 10.733], [6.815, 3.069, 7.234], [0.403, 8.743, 5.235], [2.076, 5.134, 7.594], [9.358, 0.05, 8.446], [3.682, 5.298, 7.816], [0.218, 3.483, 5.041], [10.279, 6.094, 5.352], [7.656, 1.917, 5.115], [4.34, 6.69, 10.539], [0.765, 7.508, 12.133], [7.71, 4.42, 11.428], [3.275, 2.773, 11.147], [0.621, 7.326, 5.975], [3.936, 5.596, 9.394], [5.96, 2.39, 11.695], [5.191, 9.65, 9.88], [6.662, 9.322, 10.481], [2.228, 7.192, 5.764], [0.049, 8.8, 11.43], [4.264, 2.882, 5.925], [7.805, 0.562, 5.979], [8.265, 0.832, 7.524], [10.072, 1.188, 11.339], [5.075, 2.537, 9.246], [6.522, 4.794, 9.116], [6.435, 10.212, 5.975], [4.238, 3.925, 7.183], [1.637, 6.339, 11.392], [4.31, 6.599, 7.063], [1.272, 6.461, 9.806], [3.308, 7.849, 6.773], [1.739, 3.348, 11.04], [1.14, 7.763, 8.833], [9.842, 0.885, 9.749], [7.058, 3.302, 5.663], [7.981, 8.447, 10.155], [3.188, 6.702, 11.662], [5.545, 3.432, 5.046], [0.199, 7.421, 7.559], [8.671, 1.843, 11.928], [9.356, 6.508, 21.976], [9.528, -0.878, 21.94], [3.978, 2.714, 24.167], [0.096, 2.717, 25.642], [5.298, 7.748, 21.519], [8.276, 2.427, 20.42], [5.394, 4.469, 23.684], [2.864, 4.464, 23.879], [2.538, -0.787, 25.69], [6.52, 5.942, 21.529], [6.642, 0.963, 25.268], [5.049, 4.436, 21.51], [8.115, 4.464, 23.88], [6.643, 7.963, 25.268], [4.13, 1.787, 16.665], [7.298, 0.56, 21.352], [5.185, 5.539, 14.335], [7.787, 6.213, 25.691], [5.347, 2.717, 25.639], [5.391, 0.967, 23.682], [2.922, -0.635, 20.328], [1.393, 7.962, 25.269], [4.877, 0.499, 19.641], [6.443, 2.928, 21.098], [1.393, 4.463, 25.27], [3.979, 6.214, 24.169], [7.066, 6.544, 18.526], [4.405, -0.81, 21.887], [1.392, 0.963, 25.268], [0.097, -0.783, 25.641], [2.169, 1.114, 20.497], [9.23, 2.714, 24.168], [9.229, 6.216, 24.168], [0.096, 6.219, 25.644], [0.142, 0.968, 23.684], [9.389, 2.527, 22.024], [9.511, 7.968, 19.77], [0.441, 7.801, 18.172], [3.346, 5.969, 18.907], [2.865, 7.963, 23.88], [5.146, 4.881, 19.424], [0.546, 0.97, 21.637], [7.788, -0.787, 25.69], [1.628, -0.852, 21.984], [8.095, 6.435, 20.476], [7.699, 1.052, 18.97], [2.537, 6.211, 25.692], [2.864, 0.966, 23.878], [4.139, 6.2, 22.113], [8.114, 7.965, 23.879], [8.323, -0.64, 20.11], [2.539, 2.713, 25.693], [9.285, 7.278, 17.147], [9.228, -0.785, 24.166], [4.175, 2.685, 22.082], [5.417, 1.133, 21.535], [4.851, -0.82, 16.896], [3.978, -0.785, 24.167], [5.346, -0.782, 25.64], [0.144, 4.469, 23.685], [8.115, 0.965, 23.878], [5.346, 6.217, 25.643], [0.322, 8.08, 21.573], [0.143, 7.967, 23.684], [6.588, 4.803, 16.604], [9.804, 0.863, 20.088], [6.643, 4.463, 25.269], [5.393, 7.967, 23.685], [1.514, 2.917, 22.201], [1.442, 6.234, 22.105], [7.789, 2.713, 25.692], [6.069, 0.706, 17.956], [6.839, 1.236, 16.106], [8.65, 3.207, 15.781], [2.895, 3.994, 15.32], [1.44, 6.162, 18.557], [4.063, 7.682, 19.864], [1.364, 4.542, 21.607], [7.651, 7.81, 17.361], [0.132, 4.483, 20.479], [8.017, 4.401, 19.521], [0.037, 8.664, 14.511], [1.327, 2.215, 16.718], [7.116, 8.274, 20.82], [4.248, 6.17, 17.029], [6.287, 3.276, 14.435], [7.006, 3.01, 15.925], [5.052, 6.667, 15.539], [0.171, -0.836, 17.169], [4.115, 7.895, 14.889], [2.372, 8.101, 17.03], [2.88, 4.624, 20.631], [2.494, -0.151, 15.362], [7.249, 9.285, 18.247], [-0.55, 0.813, 14.892], [8.198, -1.103, 15.834], [6.617, 7.441, 15.921], [6.596, 4.657, 18.392], [6.31, 2.856, 17.876], [3.104, -0.834, 16.757], [2.613, 0.005, 18.17], [2.821, 2.98, 16.674], [1.411, 8.592, 19.783], [3.006, 3.986, 18.1], [9.856, -0.715, 15.57]]}, "run_times": ["melt and quench of 2 cells with the learned potential PET-MAD, 64 runs (177 atoms): 2,318 to 9,558 s each on 4 vCPUs (AMD EPYC, Intel Xeon).", "r²SCAN relaxation, 124 runs (177 atoms): 171 to 2,116 s each on 16 vCPUs (AMD EPYC, Intel Xeon).", "HSE06 single point, 3 runs (177 atoms): 938 to 993 s each on 16 vCPUs (AMD EPYC)."]}